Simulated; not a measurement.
{"formula": "Sc4HfN5", "space_group": "Immm", "property": "relaxed structure and formation energy", "method": {"name": "r²SCAN", "program": "dft", "known_error": "On compounds other than oxides and halides in our tests, it missed measured formation enthalpies by 0.06 eV per atom and volumes by 1.6% on average. Its competing phases and elements may have used any of our builds. Put on one zero, their energies agreed within 0.13 meV per atom in nine of ten, but about one magnetic run in fifty ended in another state."}, "notes": ["A learned potential took the relaxation's first steps, and DFT finished it. No distortion of lower symmetry was looked for, except any that an order of spins or orbitals brings, so the crystal may be unstable against one.", "The values with spin–orbit coupling rest on a further run, with no atom moved. All the others leave it out.", "The hull is built from a list of measured and predicted phases of these elements, in the same method. Most of those were relaxed by a learned potential and then loosely by DFT, which in a few left the potential's cell as it was.", "In our tests the cohesive energies of 22 transition metals missed by 0.4 eV per atom on average, and a compound carries its elements' errors in proportion.", "The states at the Fermi level are averaged over about 0.1 eV.", "A label such as Sc1 counts that element's sites, in the structure's order.", "The formation energy is relative to hcp Sc (ferromagnetic in r²SCAN, unlike the real metal; the moments lower that metal by about 40 meV per Sc atom), hcp Hf and N₂ molecules.", "Our list of phases has no other structure of this formula, so none was compared."], "structure": {"cell": {"a": 3.184, "b": 4.491, "c": 15.931}, "sites": [["Sc", "4i", 0, 0, 0.2014], ["Sc", "4i", 0, 0, 0.3979], ["Hf", "2a", 0, 0, 0], ["N", "2d", 0.5, 0, 0.5], ["N", "4j", 0.5, 0, 0.0974], ["N", "4j", 0.5, 0, 0.2998]], "relaxed_in": "r²SCAN", "before_relaxation": {"source": "a calculated one from the Alexandria database", "space_group": "Immm", "cell": {"a": 3.197, "b": 4.513, "c": 15.987}, "sites": [["Sc", "4i", 0, 0, 0.2013], ["Sc", "4i", 0, 0, 0.3979], ["Hf", "2a", 0, 0, 0], ["N", "2d", 0.5, 0, 0.5], ["N", "4j", 0.5, 0, 0.0972], ["N", "4j", 0.5, 0, 0.2998]]}}, "values": {"formation_energy_eV_per_atom": -2.185, "energy_above_hull_meV_per_atom": 6, "cohesive_energy_eV_per_atom": 6.83, "band_gap_eV": 0.0, "states_at_fermi_level_per_eV_per_atom": 0.13, "unenhanced_sommerfeld_coefficient_mJ_per_K2_per_mol_of_atoms": 0.32, "density_g_per_cm3": 6.25, "volume_Å3_per_atom": 11.39, "magnetic_order": "none", "formation_energy_with_spin_orbit_eV_per_atom": -2.184, "band_gap_with_spin_orbit_eV": 0.0, "states_at_fermi_level_with_spin_orbit_per_eV_per_atom": 0.13, "dimensions_of_bonding": 3, "is_polar": false, "nearest_neighbours_Å": {"Hf–N": 2.22, "Sc–N": 2.23}, "neighbours": {"Sc1": "6 N (2 at 2.23, 2 at 2.25 and 2 at 2.30 Å), 11 Sc at 3.13 to 3.18 Å and 1 Hf at 3.21 Å [ScN₆ octahedron]", "Sc2": "6 N (2 at 2.23, 2 at 2.25 and 2 at 2.28 Å), 8 Sc at 3.13 to 3.25 Å and 4 Hf at 3.20 Å [ScN₆ octahedron]", "Hf": "6 N (4 at 2.22 and 2 at 2.25 Å), 2 Hf at 3.18 Å and 10 Sc (8 at 3.20 and 2 at 3.21 Å) [HfN₆ octahedron]", "N1": "2 Hf at 2.25 Å and 4 Sc at 2.28 Å", "N2": "2 Hf at 2.22 Å and 4 Sc (2 at 2.25 and 2 at 2.30 Å)", "N3": "6 Sc (4 at 2.23 and 2 at 2.25 Å)"}, "lowest_mixture_of_other_formulas": [{"formula": "Sc5HfN6", "space_group": "C2/m", "share_of_atoms": 0.6, "formation_energy_eV_per_atom": -2.196, "structure_is_from": "Alexandria"}, {"formula": "Sc3HfN4", "space_group": "Cmmm", "share_of_atoms": 0.4, "formation_energy_eV_per_atom": -2.183, "structure_is_from": "Alexandria"}], "energy_above_that_mixture_meV_per_atom": 6}, "notes_on_the_results": {"notes": ["Through its 6 N, Sc1 shares edges with 11 Sc and 1 Hf, and corners with 4 Sc (Sc–N–Sc 179 to 180°) and 2 Hf. Through its 6 N, Sc2 shares edges with 8 Sc and 4 Hf, and corners with 6 Sc (Sc–N–Sc 176 to 180°). Through its 6 N, Hf shares edges with 10 Sc and 2 Hf, and corners with 4 Sc and 2 Hf (Hf–N–Hf 180°).", "The relaxed crystal is itself among the listed phases, one from Alexandria.", "No lower state came from starting with parallel spins."]}, "run_times": {"relaxation_and_ground_state": ["The learned potential PET-MAD, first guess at the structure, which DFT may not use (10 atoms): 9 s on 4 vCPUs (Intel Xeon).", "r²SCAN single point, 5 runs (10 atoms): from 8 s (80 k-points, spin-polarised) to 15 s (768 k-points) on 4 vCPUs (AMD EPYC), summing to 57 s.", "r²SCAN relaxation, 2 runs (10 atoms): 8 s (336 k-points, 5 steps) and 14 s (768 k-points, 4 steps) on 16 vCPUs (AMD EPYC).", "r²SCAN single point with band energies (10 atoms, 400 k-points, bands at 345 k-points): 8 s on 16 vCPUs (AMD EPYC).", "r²SCAN single point with density of states (10 atoms, 200 k-points, 1,600-point k-mesh for the density of states): 9 s on 16 vCPUs (AMD EPYC).", "r²SCAN+SOC single point with density of states (10 atoms, 200 k-points, 1,600-point k-mesh for the density of states): 21 s on 16 vCPUs (AMD EPYC).", "Together these used 20 vCPU-minutes."]}}